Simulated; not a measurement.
{"formula": "Ca2Pt5Si2", "space_group": "P4/mmm", "property": "plasma frequency and Fermi velocity", "method": {"name": "r²SCAN", "program": "The DFT code and BoltzTraP2 26.3.1", "known_error": "In our tests on 28 metals, its plasma frequencies missed the measured ones by 13% in the median and were mostly too high, most of all in the magnets Fe and FeSn, at 1.7 and 2.6 times the measured."}, "notes": ["BoltzTraP2 interpolated the bands from 126 irreducible k-points. The sums over the Fermi surface are at 300 K, without spin–orbit coupling. The plasma frequency is Drude's, unscreened. All electrons are taken to have one mean free path λ, which isn't calculated. Correlations that make electrons heavier are left out."], "structure": {"cell": {"a": 4.129, "c": 9.022}, "sites": [["Ca", "1a", 0, 0, 0], ["Ca", "1b", 0, 0, 0.5], ["Pt", "1c", 0.5, 0.5, 0], ["Pt", "4i", 0, 0.5, 0.2349], ["Si", "2h", 0.5, 0.5, 0.3644]], "relaxed_in": "r²SCAN", "starting_structure": "a calculated one from the Alexandria database"}, "values": {"plasma_frequency_eV": 3.54, "rms_fermi_velocity_1e5_m_per_s": 4.78, "resistivity_times_mean_free_path_1e-16_ohm_m2": 23.4, "lowest_plasma_frequency_eV": 3.07, "highest_plasma_frequency_eV": 3.76, "resistivity_times_mean_free_path_along_best_axis_1e-16_ohm_m2": 21.5, "resistivity_times_mean_free_path_along_worst_axis_1e-16_ohm_m2": 28.7}, "ground_state": {"method": "r²SCAN", "program": "dft", "energy_above_hull_meV_per_atom": 77, "magnetic_order": "none"}, "notes_on_the_results": {"notes": ["The plasma frequency is 3.76 eV in the ab plane and 3.07 along c, with a root mean square of 3.54. On their own k-mesh, these sums have 0.36 states per eV and atom at the Fermi level.", "The resistivity times λ is 21.5 × 10⁻¹⁶ Ω m² in the ab plane and 28.7 along c, with a harmonic mean of 23.4."]}, "run_times": {"this_property": ["r²SCAN single point with band energies, 2 runs (9 atoms, 294 k-points): 15 s (bands at 60 k-points) and 16 s (bands at 126 k-points) on 4 vCPUs (AMD EPYC).", "r²SCAN single point with band energies (9 atoms, 294 k-points, bands at 320 k-points): 10 s on 16 vCPUs (AMD EPYC).", "BoltzTraP2, band interpolation and Boltzmann transport, 2 runs (9 atoms, 7 bands): 7 s (126 irreducible k-points) and 8 s (60 irreducible k-points) on 4 vCPUs (AMD EPYC).", "Together these used 5.7 vCPU-minutes."]}}